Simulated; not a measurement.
{"film": "amorphous In–Ga–Zn oxide (In:Ga:Zn = 2:1:3)", "defect": "one added H", "method": "Plane-wave PAW DFT in VASP 6.6.1, with the potentials In_d, Ga_d_GW, Zn, O and H, at 450 eV, in a periodic amorphous cell of about 72 metal atoms, made self-consistent at the one k-point (¼, ¼, ¼). Each run begins with a rough one in PBEsol, which in a charged cell gives a BRMIX warning, as it starts from neutral atoms. Every run is a single point at a structure that r²SCAN relaxed in our DFT code, in a cell that a learned potential had quenched. A defect's structure is a minimum from a search about one site. It needn't be the lowest there, nor its charge the stable one. The cell has one defect for about 100 O, and a uniform background cancels any charge. Its O are matched to the perfect film's by the least movement, which also names any vacant site, and a distance from the defect is from the nearest of that site and its H. r²SCAN and LAK are meta-GGAs, and HSE06 is a screened hybrid. A quadrupole coupling, as NMR sees it, is C_Q = eQV_zz/h, where V_zz is the largest principal value in size of the electric field gradient at the nucleus, with the atoms at rest and no spin. η is that tensor's asymmetry, from 0 to 1, and near 1 the sign of C_Q means little. Q is 2.85783 for ²H, −25.58 for ¹⁷O, 772 for ¹¹⁵In, 107 for ⁷¹Ga and 122 for ⁶⁷Zn, in mb (Pyykkö, Mol. Phys. 116, 1328, 2018), the last good to 8%. The cores are frozen, so their polarisation is left out. The atoms described are any H, any hydroxyl's O, the nearest metal to any H on metal and, where electrons are trapped, the nearby metal or pair of metals whose spheres gain most s electrons in r²SCAN. Beside an H, those must also match the metals that hold the electrons in our DFT code. If that leaves no O or no metal, the most changed one is added, which is that within 4 Å whose 1s level the defect moves most, up or down. In, Ga and Zn count as bonded to O within 2.65, 2.35 and 2.5 Å, and to H within 2.45, 2.2 and 2.25, and H to O within 1.3.", "film's_making": "The film is modelled by 7 cubic, periodic and stoichiometric cells of 162 atoms, with no surface and no hydrogen of their own. A learned potential cooled each from a melt, at 10 K/ps from 1,900 to 700 K, at no pressure. 3 more of this film's cells were dropped for beginning to crystallise. r²SCAN relaxed the cells to zero pressure, though a cube keeps a shear stress of about 1 GPa, and aged them: it put a vacancy (neutral, and +2) or a proton at each O, or a hydride beside each metal atom, relaxed, undid that and relaxed again, and kept any form that was over 0.04 eV lower with no O–O or metal–metal bond. A wider search can still find lower ones. A sputtered or ALD film isn't made so, and its structure may differ.", "known_errors": "Against PySCF's r²SCAN with all electrons in 11 small molecules, the gradients at In, Ga and Zn were on average 10 to 12% too small with the usual potentials, and 2 to 4% with semicore ones, which free the next s and p shells. With either they were about 4% too small at O, and 3% too large at H. In four cells of amorphous InGaZnO₄, semicore potentials raised In's by 10%, Ga's by 9% and Zn's by 4%. No value here is corrected for that. In five defects' cells with the usual potentials, a cutoff of 600 eV or four k-points moved an element's in r²SCAN by under 1% on average. No larger cell was tried, and no second code has repeated a film.", "lab_check": "Against seven measured couplings of Zn, Ga and O in crystalline oxides and hydroxides, r²SCAN's median miss was 20%, which misses our bar of 15%, LAK's 20% and HSE06's 18%. r²SCAN's were 20 to 26% too small at three Ga, 43% at the one Zn, and up to 17% too large at three O. With semicore potentials, which we tried afterwards, its median miss was 18%. We found none at In or H, or in a film.", "series": "Quadrupole couplings: added H atoms in amorphous In–Ga–Zn oxide (In:Ga:Zn = 2:1:3)", "cell": {"name": "cell 7, site 72", "atoms_with_no_defect": "In24 Ga12 Zn36 O90", "side_Å": 12.76, "film's_density_g/cm³": 6.06}, "charge": "−1", "hydrogen_is": "a hydroxyl", "atoms_within_4_Å_of_the_defect_or_described_below,_by_their_numbers_in_this_cell,_xyz_in_Å": "H 162: 0.00 0.00 0.00; O 113: -1.00 -0.13 0.02; O 136: 1.46 0.13 -0.26; Zn 47: -1.53 -0.88 -1.76; Zn 58: 1.35 0.59 -2.11; Zn 45: 1.81 1.81 0.61; Ga 28: 2.30 -1.45 0.11; In 2: -2.11 1.72 -0.13; In 20: -1.83 -0.61 2.10; O 102: 0.12 -0.80 -2.76; O 72: 0.23 2.87 0.01; O 96: 0.08 -1.32 2.71; O 148: -1.64 1.72 1.95; O 142: -2.42 0.87 -2.06; O 111: 1.35 -2.97 0.53; O 144: 1.45 1.76 2.56; O 90: 0.19 2.15 -2.75; O 137: -2.68 -2.30 -1.06; Zn 62: 1.36 -2.22 -2.62; In 12: 1.86 -0.29 3.21; O 158: 3.39 -0.78 1.48; O 129: 2.96 -1.85 -1.57; In 5: -0.12 3.31 2.13", "about_this_form": ["In r²SCAN this form's highest filled level lies over the conduction edge or within 0.3 eV of it, so in a larger cell the band may take its electrons.", "Its H is bonded as at charge +1, and metals nearby trap the two further electrons. Except in Ga-rich films with no In, such forms nearly always lie over their site's form at +1 in HSE06, even with the Fermi level at the conduction edge."], "nuclei": [{"nucleus": "²H of atom 162", "is": "a hydroxyl's H", "neighbours_(and_how_many_O_each_metal_has)": "nearest O at 1.010 and 1.49 Å; its O has Zn at 2.00 Å (4 O), In at 2.16 Å (6 O), In at 2.29 Å (5 O)", "C_Q_MHz": {"r²SCAN": 0.17, "LAK": 0.166, "HSE06": 0.17}, "η": {"r²SCAN": 0.01, "LAK": 0.01, "HSE06": 0.01}}, {"nucleus": "¹⁷O of atom 113", "is": "a hydroxyl's O", "neighbours_(and_how_many_O_each_metal_has)": "Zn at 2.00 Å (4 O), In at 2.16 Å (6 O), In at 2.29 Å (5 O); H at 1.010 Å", "from_the_defect_Å": 1.01, "in_the_perfect_film": "Zn at 2.00 Å (4 O), In at 2.07 Å (6 O), Zn at 2.10 Å (4 O), In at 2.19 Å (5 O)", "moved_from_there_Å": 1.23, "in_the_perfect_film_in_r²SCAN": {"C_Q_MHz": -3.07, "η": 0.85}, "C_Q_MHz": {"r²SCAN": -3.4, "LAK": -3.67, "HSE06": -3.48}, "η": {"r²SCAN": 0.13, "LAK": 0.16, "HSE06": 0.18}}, {"nucleus": "¹¹⁵In of atom 20", "is": "a metal with a share of the trapped electrons", "neighbours": "O at 2.13, 2.29, 2.34, 2.56 and 2.57 Å; nearest metal Zn at 2.61 Å", "from_the_defect_Å": 2.85, "in_the_perfect_film": "O at 2.07, 2.13, 2.21, 2.22, 2.28 and 2.34 Å; nearest metal In at 2.93 Å", "moved_from_there_Å": 0.48, "s_electrons_gained_in_r²SCAN": 0.2, "in_the_perfect_film_in_r²SCAN": {"C_Q_MHz": 208, "η": 0.97}, "C_Q_MHz": {"r²SCAN": -312, "LAK": -328, "HSE06": -336}, "η": {"r²SCAN": 0.42, "LAK": 0.39, "HSE06": 0.41}}], "other_atoms_within_4_Å": {"columns": "the atom (and its neighbours), its distance from the defect in Å, C_Q in MHz in the perfect film in r²SCAN, the same here in r²SCAN, LAK and HSE06, and η here in r²SCAN", "rows": ["O 136 (GaZn2) 1.49 -3.15 3.14 -2.98 3.29 1.00", "Zn 47 (4 O) 2.49 29.0 15.7 16.2 -16.2 0.99", "Zn 58 (4 O) 2.58 24.1 26.3 26.7 26.8 0.50", "Zn 45 (4 O) 2.63 -12.6 12.6 12.8 12.9 0.73", "Ga 28 (4 O) 2.72 -14.4 15.3 15.2 15.9 0.79", "In 2 (6 O, was 5 O) 2.72 259 279 277 294 0.14", "O 102 (InZn3) 2.88 -2.48 -1.96 -1.91 -1.98 0.32", "O 72 (In2GaZn, was InGaZn) 2.88 -4.21 -4.03 -3.85 -4.19 0.57", "O 96 (In4) 3.02 2.01 -1.82 -1.70 -1.90 0.99", "O 148 (In4) 3.07 2.20 2.59 2.35 2.75 0.54", "O 142 (InZn3) 3.30 -2.92 -2.08 -2.01 -2.20 0.98", "O 111 (InGaZn) 3.30 4.85 4.72 4.32 4.98 0.73", "O 144 (In2Zn2) 3.43 2.38 -2.16 -1.95 -2.42 0.94", "O 90 (Ga2Zn2) 3.49 -1.09 -1.23 -1.22 -1.29 0.70", "O 137 (Zn4) 3.69 1.65 -2.23 -2.07 -2.33 0.31", "Zn 62 (4 O) 3.69 11.7 12.5 12.8 12.9 0.88", "In 12 (6 O) 3.72 -193 -208 -207 -221 0.88", "O 158 (InGa2Zn) 3.78 -1.56 -1.57 -1.52 1.60 0.96", "O 129 (Ga2Zn) 3.83 3.66 3.75 3.50 3.88 0.47", "In 5 (6 O) 3.94 -192 -216 -213 -228 0.65"]}, "run_times": ["r²SCAN ground state, with core levels and field gradients, in VASP, 2 runs (162 to 163 atoms): 465 to 575 s each on 16 vCPUs (AMD EPYC, Intel Xeon).", "LAK ground state, with core levels and field gradients, in VASP (163 atoms): 821 s on 16 vCPUs (AMD EPYC).", "HSE06 ground state, with core levels and field gradients, in VASP (163 atoms): 6,553 s on 16 vCPUs (AMD EPYC)."]}